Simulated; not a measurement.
{"formula": "Cd(VO)2(PO4)2", "space_group": "Fdd2", "property": "band gap", "method": {"name": "HSE06, without phonons or spin–orbit coupling", "program": "dft", "known_error": "In our tests on seven magnetic oxides of Ti or V, HSE06's gap was 0.9 to 2.2 eV wider than the measured one."}, "notes": ["The least direct gap is taken within one spin.", "HSE06's band edges were sought on its k-mesh, at points where the ground state's bands lie at or near their edges, and where its own levels pointed to a narrower gap. So a place that symmetry doesn't fix is usually taken from those bands, and is only rough.", "Excitations within a partly filled d shell can absorb light far below this gap.", "Coordinates of k are in the reciprocal axes of the conventional cell.", "The remaining notes are on the crystal's structure and ground state.", "r²SCAN+U can choose the wrong magnetic order, or give one to a crystal that really has none.", "A U can give moments to a compound with one d electron that really has none, as it does the metal SrVO₃, and VO₂, whose ions really pair."], "caution": "The crystal's structure or ground state is in some doubt; see the notes after the results.", "structure": {"cell": {"a": 11.474, "b": 15.952, "c": 7.174}, "sites": [["Cd", "8a", 0, 0, 0], ["V", "16b", 0.1114, 0.1186, 0.6067], ["P", "16b", 0.0003, 0.2082, 0.9947], ["O", "16b", -0.0005, 0.0824, 0.492], ["O", "16b", 0.012, 0.1496, 0.8272], ["O", "16b", 0.0139, 0.3472, 0.6673], ["O", "16b", 0.1065, 0.2331, 0.4731], ["O", "16b", 0.1098, 0.2646, 0.015]], "relaxed_in": "r²SCAN+U (U = 1 eV on V)", "starting_structure": "a measured one from the Crystallography Open Database"}, "values": {"band_gap_eV": 3.21, "gap_type": "indirect", "valence_top_at": "near k = (0, 0, 0.67)", "conduction_bottom_at": "near k = (0, 0.67, 0)", "least_direct_gap_eV": 3.25, "least_direct_gap_at": "near k = (0, 0.56, 0)", "sizes_of_the_largest_moments_within_atomic_spheres_μB": {"V": 0.74, "O": 0.11}}, "ground_state": {"method": "r²SCAN+U", "program": "dft", "energy_above_hull_meV_per_atom": 0, "band_gap_eV": 1.65, "magnetic_order": "ferromagnetic", "kind_of_order_is_decided_in_this_method": false}, "notes_on_the_results": {"notes": ["Both edges belong to the majority spin.", "The remaining notes are on the crystal's structure and ground state.", "The magnetic order is undecided, since the lowest states are too close to rank with confidence.", "The gap depends on the order: in r²SCAN+U and on the same k-points, another state, with opposed spins and no net moment, has a gap that is 0.06 eV wider."]}, "run_times": {"this_property": ["HSE06 single point with band energies (30 atoms, 3×3×3 k-mesh, bands at 7 k-points, spin-polarised): 2.5 min on 16 vCPUs (AMD EPYC)."]}}